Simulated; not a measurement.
{"formula": "Nb4NiSi", "space_group": "P4/mcc", "property": "surface energy and work function", "of": {"face": "(1 0 0)", "termination": "half a plane of Ni, with Nb at 0.96 Å beneath it as cut"}, "method": {"name": "r²SCAN on a slab", "program": "dft", "known_error": "In our r²SCAN tests, work functions were 0.2 eV too low on average and up to 0.7 (37 faces of 16 crystals), and five elements' mean surface energies within 21% of measurement; compounds' are untested."}, "notes": ["The slab has no spin, so any moment that Ni would take up at the face is left out.", "The surface stress is rough: in our test on one face of a metal, it went from 0.8 to 1.9 N/m with the mesh and the thickness.", "The cut leaves half of one plane on each side, and a face that ends in a whole plane can have very different values.", "The cut breaks 32.5 Nb–Nb (2.80 to 3.26 Å) and 26.0 Nb–Ni (2.61 Å) bonds per nm², for the two new faces together.", "The slab is bare and stoichiometric. A learned potential (PET-OMat) chose its cut and starting positions, from which r²SCAN relaxed it. A reconstruction may have been missed, and no other thickness was tried.", "The remaining notes are on the crystal's structure and ground state.", "A real form can lie above another if it is made at high pressure or temperature. DFT can also misrank two forms, as r²SCAN puts rutile above anatase, and hcp Co above bcc."], "caution": "The crystal's structure or ground state is in some doubt; see the notes after the results.", "values": {"surface_energy_J_per_m2": 2.74, "work_function_eV": 4.09, "tensile_surface_stress_averaged_over_directions_N_per_m": 3.5, "outer_atoms_move_out_from_slab_middle_A": {"Ni": -0.09}}, "structure": {"cell": {"a": 6.219, "c": 4.947}, "sites": [["Nb", "8m", 0.1551, 0.3364, 0], ["Ni", "2a", 0, 0, 0.25], ["Si", "2c", 0.5, 0.5, 0.25]], "relaxed_in": "r²SCAN", "starting_structure": "a calculated one from the Materials Project", "slab": {"atoms": 48, "thickness_A": 12.4, "surface_cell": {"a": 4.95, "b": 12.44, "gamma": 90.0}}}, "ground_state": {"method": "r²SCAN", "program": "dft", "energy_above_hull_meV_per_atom": 50, "magnetic_order": "none"}, "notes_on_the_results": {"notes": ["Another cut of this face gives 2.76 J/m², as the mean of its two sides.", "The remaining notes are on the crystal's structure and ground state.", "The crystal lies 50 meV per atom above another structure of this formula, one from our own calculations in space group P4/nbm."]}, "run_times": {"this_property": ["The learned potential PET-OMat, first guess at the structure, which DFT may not use (12 atoms): 10 s on 4 vCPUs (AMD EPYC).", "The learned potential PET-OMat, screening and relaxations of candidate slabs, 4 runs (at most 112 atoms): from 36 s (1 face) to 3.9 min (13 faces) on 16 vCPUs (AMD EPYC), summing to 6.3 min.", "r²SCAN relaxation in a fixed cell, 5 runs (cell with vacuum): from 42 s (36 atoms, 36 k-points, 5 steps) to 4.0 min (72 atoms, 18 k-points, 6 steps) on 16 vCPUs (AMD EPYC), summing to 8.0 min.", "r²SCAN single point, 10 runs: from 14 s (12 atoms, 1,134 k-points) to 3.6 min (72 atoms, 45 k-points, cell with vacuum) on 16 vCPUs (AMD EPYC), summing to 9.4 min.", "Together these used 6.3 vCPU-hours.", "These runs were for 5 cuts of its faces together."]}}